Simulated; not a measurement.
{"formula": "SnGeTe2", "space_group": "R3m", "property": "point defect", "of": {"defect": "Te on Sn's site"}, "method": {"name": "r²SCAN+rVV10 supercell at one k-point, searched from several starting structures in PBEsol, corrected for its size, and set against HSE06's band edges", "program": "VASP 6.6.1, with our DFT code for the band edges and the permittivity, and pydefect 0.10.1 for the correction", "known_error": "This sort of defect wasn't checked systematically, but donors' levels deeper than 0.1 eV were 0.4 eV from measured ones on average, and anion vacancies' 0.6 eV; formation energies were 0.5 eV off for Schottky and Frenkel pairs, nearly all in halides, and a like calculation of neutral oxygen vacancies was 0.8 eV off."}, "notes": ["Charges from +2 to 0 were calculated, in a supercell of 48 atoms whose images lie 12.0 Å apart. There, at one mean-value k-point, away from Γ, VASP relaxed eight defect structures with PBEsol, and then, with r²SCAN+rVV10, the best at each charge that the defect held. A relaxation stops, often at its first step in the second functional, once it is predicted to gain under 4 meV more in the first or 8 meV in the second, and that gain is counted. One that runs out of steps may have up to 50 meV left. The size correction (after Kumagai and Oba) uses a static permittivity of 23 to 30 by axis.", "Only the nearest neighbours are listed, so longer bonds may be left out.", "The remaining notes are on the crystal's structure and ground state.", "With spin–orbit coupling a gap in r²SCAN+rVV10 is usually too narrow, so it needn't be nearer the real one than the gap without."], "caution": "Some of these results are doubtful; see the notes after them.", "values": {"host_band_gap_eV": 0.28, "stable_charges": [0], "further_charges_may_be_stable": true, "transition_levels": [], "formation_energy_with_fermi_level_at_valence_band_top_eV": {"0": 0.17}, "formation_energy_with_fermi_level_in_mid_gap_eV": 0.17, "growth_for_these_energies": {"favours_the_defect": "most", "chemical_potentials_from_elements_at_0_K_eV": {"Te": -0.1, "Sn": -0.47}, "in_equilibrium_with": ["the phases into which the crystal would decompose, in its place", "solid GeTe from Alexandria", "solid SnGeTe₃ from Alexandria"]}, "opposite_growth": {"chemical_potentials_from_elements_at_0_K_eV": {"Te": -0.14, "Sn": -0.43}, "in_equilibrium_with": ["the phases into which the crystal would decompose, in its place", "elemental Ge", "solid SnTe from the Materials Project"], "adds_to_formation_energy_eV": 0.08}}, "structure": {"cell": {"a": 4.184, "c": 24.708}, "sites": [["Sn", "3a", 0, 0, 0], ["Ge", "3a", 0, 0, 0.1752], ["Te", "3a", 0, 0, 0.5974], ["Te", "3a", 0, 0, 0.7841]], "relaxed_in": "r²SCAN+rVV10", "starting_structure": "a calculated one from the Alexandria database"}, "ground_state": {"method": "r²SCAN+rVV10", "program": "our DFT code", "energy_above_hull_meV_per_atom": 63, "magnetic_order": "none"}, "notes_on_the_results": {"notes": ["Aligned by the mean electrostatic potential, HSE06's valence-band top lies 0.06 eV below r²SCAN+rVV10's, and its conduction-band bottom 0.09 eV above r²SCAN+rVV10's, whose gap is 0.13 eV with the supercell's settings. Spin–orbit coupling is left out, and may narrow that gap by up to a few tenths of an eV. Unless it is said below, a deep level stays put while those edges move, so its depth changes by that edge's shift.", "The defect is neutral at every Fermi level, with no level in the gap.", "At a charge of 0, it has 4 Te at 2.93 to 3.28 Å and 2 Sn at 3.39 to 3.57 Å, where Sn had 3 Te at 2.96 Å (of which 1 Te is now 3.97 Å away), and lies 0.9 Å off the site.", "These energies put the crystal 63 meV per atom above its competing phases of other formulas, so it is taken as level with them, which narrows the chemical potentials' range or fixes them.", "No run was made at a negative charge, since the search stops where PBEsol shows no level of the defect's own for more electrons, so such a state isn't ruled out.", "No growth is in equilibrium with so unstable a crystal. Its own atoms' chemical potentials are on average 0.06 eV higher than those that are used, and one element's may be several times that, which would shift the formation energies, but not the levels.", "The remaining notes are on the crystal's structure and ground state.", "Another structure of this formula, one from Alexandria in space group R-3m, lies 27 meV per atom below the crystal.", "In r²SCAN+rVV10, a gap as narrow as this crystal's is often half the real one, or less."]}, "run_times": {"this_property": ["Our DFT code, r²SCAN single point, 2 runs (4 atoms): 3 s (100 k-points) and 6 s (392 k-points) on 4 vCPUs (AMD EPYC).", "Our DFT code, r²SCAN single point with band energies, 6 runs (4 atoms): from 4 s (242 k-points, bands at 9 k-points) to 9 s (242 k-points, bands at 151 k-points) on 4 vCPUs (AMD EPYC), summing to 40 s.", "Our DFT code, HSE06 single point with band energies (4 atoms, 196 k-points, bands at 7 k-points): 1.7 min on 16 vCPUs (AMD EPYC).", "Our DFT code, r²SCAN DFPT Γ-point phonons, permittivity and Born charges with their ground state (4 atoms, 242 k-points, 1,024-point k-mesh for the density and further k-points of its own for the field's response): 35 s on 16 vCPUs (AMD EPYC).", "pydefect, finite-size charge corrections, 3 runs: 2 to 3 s each on 4 vCPUs, summing to 8 s.", "Its runs, timed or not, include those on the perfect crystal, and any on an element, but not those behind its hull of competing phases."]}}